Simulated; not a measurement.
{"material": "amorphous Si₅₄K₃₀B₁₆ oxide", "nominal_atomic_percent": {"B": 6.48, "K": 12.15, "O": 59.51, "Si": 21.86}, "how_its_cells_were_made": "The learned potential PET-MAD-S 1.6 cooled 6 melts of about 100 atoms (starting temperature 4000 to 4500 K) at 110 to 120 K/ps, with its pressure corrected to DFT's, to 45% of their starting temperature, and then to 300 K in a few ps. VASP, in r²SCAN+rVV10 without spin, then relaxed each glass's atoms and volume at 0 K. Springs kept the hot anions from pairing. So fast a quench leaves more disorder than a real glass has, and the composition may really crystallise or unmix.", "caution": "Some of these results are doubtful; see the notes after them.", "cells": 6, "density": {"method": "The volume that VASP's r²SCAN+rVV10 gave after the learned potential's quench.", "known_error": "It was 4% from the measured density (root mean square) in 45 oxide glasses and dense films.", "g_per_cm3": 2.24}, "thermal_conductivity": {"method": "Calculated by the harmonic theory of Allen and Feldman, in r²SCAN+rVV10 without spin, by our plane-wave PAW DFT code. That relaxed each cell's atoms again at its volume, to 0.003 eV/Å, and found its force constants by perturbation theory, at 500 eV and Γ. They were interpolated to 4×4×4 wavevectors, with the long-ranged forces of the Born charges. A mode's diffusivity sums its couplings to the others by the heat flux, and we gave that sum's delta function a Gaussian's standard deviation of 1.3 to 1.4 meV, which is four spacings of the lower half of the modes. The modes have Bose–Einstein statistics, and the structure is frozen at every temperature. Anharmonicity, the long free paths of sound waves, any electrons' heat and a film's interfaces are left out.", "known_error": "It usually reads low, and it failed its check on films. For about 55 bulk oxide glasses at room temperature, it gave a median 0.8 of the measured value, and 0.65 to 1.1 for eight in ten. About a quarter of those were measured as diffusivities, which we multiplied by our own heat capacities. For 19 oxide and nitride films the median was 0.8 too, but that range was 0.5 to 1.6, and it predicted the changes between one laboratory's films no better than assuming none. In–Zn and In–Ga–Zn oxides read 0.45 to 0.75, and no oxide of Hf or Zr could be checked. Other temperatures are nearly unchecked, and the cold values can be much lower still, as Si₃N₄'s was at 100 K.", "numerical_tests": "In tests on three to fourteen oxide cells each, other k-points, a higher cutoff or HSE06 moved the value at 300 K by under 2%. Twice the atoms moved Al₂O₃'s by 2%, and SiO₂'s by −1 ± 8%. VASP's force constants, with our own sum, agreed within 3% in two cells.", "cautions": ["Some of these results are doubtful; see the notes after them."], "at_300_k_w_per_m_k": 0.547, "its_standard_error_over_the_cells": 0.02, "by_cell_at_300_k_w_per_m_k": {"1": 0.541, "2": 0.536, "3": 0.594, "4": 0.611, "5": 0.515, "6": 0.487}, "thermal_diffusivity_at_300_k_mm2_per_s": 0.326, "by_temperature_w_per_m_k": {"100 K": 0.316, "150 K": 0.405, "200 K": 0.467, "250 K": 0.512, "300 K": 0.547, "400 K": 0.597, "500 K": 0.629, "600 K": 0.65}, "notes_on_the_results": {"cautions": ["In cell 5, some interpolated modes away from Γ are imaginary, and are left out.", "Cell 5: It had an imaginary mode of 5.1 cm⁻¹ at Γ, and was pushed along that and relaxed again."]}}, "minimum_thermal_conductivity": {"method": "Cahill and Pohl's formula, for comparison, with the speeds of sound from Voigt's averages of VASP's r²SCAN+rVV10 elastic constants. For those a learned potential proposed how the ions follow a strain.", "known_error": "For about 75 oxides and nitrides, the value at 300 K was a median 1.0 times the measured one, and 0.7 to 1.6 for eight in ten. Such cells' Young's moduli average about a fifth under the measured ones, so the speeds are probably a tenth low.", "longitudinal_and_transverse_speeds_km_per_s": [3.99, 2.34], "at_300_k_w_per_m_k": 0.72, "at_high_temperature_w_per_m_k": 0.77}, "thermodynamics": {"method": "Our harmonic sums over the same r²SCAN+rVV10 modes of our DFT code, at constant volume.", "known_error": "They weren't checked against measurements. They leave out anharmonicity, expansion, the glass transition and the configurational entropy.", "heat_capacity_j_per_g_k": {"100 K": 0.337, "150 K": 0.472, "200 K": 0.582, "250 K": 0.673, "300 K": 0.75, "400 K": 0.867, "500 K": 0.948, "600 K": 1.0}, "vibrational_entropy_at_300_k_j_per_k_and_mole_of_atoms": 18.1, "zero_point_energy_mev_per_atom": 95.4}, "vibrations": {"method": "Our sums over the same harmonic r²SCAN+rVV10 modes and Allen–Feldman diffusivities of our DFT code, with the cells pooled. A participation ratio is 1 where all atoms share a mode's energy equally.", "known_error": "They weren't checked against measurements. In four cells of various glasses, VASP's wavenumbers agreed within about 5 cm⁻¹ (root mean square). So small a cell describes the lowest band poorly, and overstates a localised mode's participation ratio.", "columns": ["per cent of the modes", "their mean diffusivity in mm²/s", "per cent of the conductivity at 300 K", "their mean participation ratio at Γ", "per cent of the infrared intensity at Γ, by the Born charges of every cell"], "by_wavenumber_per_cm": {"0 to 100": [11.6, 0.519, 28.9, 0.24, 0.7], "100 to 200": [15.8, 0.398, 29.3, 0.29, 2.0], "200 to 300": [10.8, 0.291, 13.6, 0.37, 1.6], "300 to 400": [10.4, 0.278, 11.1, 0.4, 3.1], "400 to 500": [9.4, 0.253, 8.0, 0.39, 7.0], "500 to 600": [5.3, 0.136, 2.1, 0.28, 2.3], "600 to 700": [5.6, 0.165, 2.1, 0.23, 3.5], "700 to 800": [6.2, 0.197, 2.2, 0.25, 6.9], "800 to 900": [4.2, 0.105, 0.7, 0.16, 6.4], "900 to 1000": [5.0, 0.099, 0.5, 0.13, 16.3], "1000 to 1100": [6.4, 0.168, 0.9, 0.17, 22.8], "1100 to 1200": [5.9, 0.193, 0.7, 0.16, 13.3], "1200 to 1300": [1.0, 0.095, 0.0, 0.05, 3.8], "1300 to 1400": [0.8, 0.043, 0.0, 0.03, 3.3], "1400 to 1500": [0.9, 0.072, 0.0, 0.03, 4.2], "1500 to 1600": [0.4, 0.044, 0.0, 0.03, 1.8], "1900 to 2000": [0.1, 0.011, 0.0, 0.02, 0.5], "2000 to 2100": [0.1, 0.016, 0.0, 0.02, 0.4]}}, "dielectric_response": {"method": "Perturbation theory in r²SCAN+rVV10 by our DFT code, on a shifted 2×2×2 mesh, with the ions' part from the harmonic modes at Γ. One soft mode can dominate that part in a cell, so these are medians over every cell.", "known_error": "These weren't themselves checked against measurements. In 356 oxide cells both constants were a median 2% above those of a method in VASP, whose static constant erred by about 25% against measured oxides. That one was 1.6 to 1.8 times too high for five of nine films with much La or Zr, and only 0.4 to 0.6 of the four highest measured constants, those of Nb₂O₅, SrTa₂O₆, LaLuO₃ and a bismuth borate.", "electronic_dielectric_constant": 2.17, "static_dielectric_constant": 5.61, "mean_born_charges_e": {"B": 2.06, "K": 1.17, "O": -1.57, "Si": 3.02}}, "notes_on_the_results": {"caution": ["In these cells, as last relaxed in r²SCAN+rVV10 by our DFT code, boron has only two neighbours within 2 Å at 3 of 39 sites. The learned potential's fast quench often leaves such atoms, which a real glass needn't have. In r²SCAN+rVV10, cells with them typically have a harmonic mode at 1,800 to 2,100 cm⁻¹, which cells without them lack."]}, "run_times": ["r²SCAN+rVV10 relaxation, perturbation theory with a field and Allen–Feldman sums in our DFT code, 6 runs (97 to 103 atoms): 381 to 1,086 s each on 16 vCPUs (AMD EPYC)."]}